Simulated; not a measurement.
{"formula": "RaMoO3", "space_group": "P4/mmm", "property": "relaxed structure and formation energy", "method": {"name": "r²SCAN+U (U = 2.7 eV on Mo)", "program": "our DFT code", "known_error": "On oxides and halides with a U in our tests, it missed measured formation enthalpies by 0.03 eV per atom and volumes by 1% on average."}, "notes": ["A learned potential took the relaxation's first steps, and DFT finished it. No distortion of lower symmetry was looked for, except any that an order of spins or orbitals brings, so the crystal may be unstable against one.", "The values with spin–orbit coupling rest on a further run, with no atom moved and the spins started along c. All the others leave it out.", "The hull is built from a list of measured and predicted phases of these elements, in the same method. Most of those were relaxed by a learned potential and then loosely by DFT, which in a few left the potential's cell as it was.", "The energies of the metals with a U, and of O₂, F₂ and Cl₂, each have a shift that is fitted to measured formation enthalpies.", "The states at the Fermi level are averaged over about 0.1 eV.", "A label such as O1 counts that element's sites, in the structure's order.", "The formation energy is relative to bcc Ra, Mo's fitted energy and O₂'s fitted energy.", "Nearly all the compounds of Ra from which the hull is built are copies of like elements' compounds, so a missing competing phase is likelier than usual.", "In r²SCAN+U, our DFT code puts Mo₂O₃, of which our lists have no measured sample, 0.2 eV per Mo below a mixture of Mo and MoO₂, with the metal at its fitted energy. VASP, whose U acts on other orbitals, puts it 0.1 eV above. So the energy of a reaction in which trivalent Mo changes its valence is unsure by a few tenths of an eV per Mo, which can bear on the energy above the hull. The U also works against Mo–Mo bonds, and removes the pairs of MoO₂'s measured structure.", "Radium has no stable isotope, so this crystal is radioactive.", "r²SCAN+U can choose the wrong magnetic order, or give one to a crystal that really has none.", "With a U, an order of the d orbitals can distort a crystal far more than it really does."], "caution": "Some of these results are doubtful; see the notes after them.", "values": {"formation_energy_eV_per_atom": -2.516, "energy_above_hull_meV_per_atom": 15, "band_gap_eV": 0.0, "states_at_fermi_level_per_eV_per_atom": 0.15, "unenhanced_sommerfeld_coefficient_mJ_per_K2_per_mol_of_atoms": 0.35, "density_g_per_cm3": 8.75, "volume_Å3_per_atom": 14.04, "magnetic_order": "antiferromagnetic", "kind_of_order_is_decided_in_this_method": true, "net_moment_μB_per_formula_unit": 0.0, "formation_energy_with_spin_orbit_eV_per_atom": -2.516, "band_gap_with_spin_orbit_eV": 0.0, "states_at_fermi_level_with_spin_orbit_per_eV_per_atom": 0.15, "dimensions_of_bonding": 3, "is_polar": false, "nearest_neighbours_Å": {"Mo–O": 2.01, "Ra–O": 2.9}, "neighbours": {"Ra": "12 O (8 at 2.90 and 4 at 2.96 Å) [RaO₁₂ cuboctahedron]", "Mo": "6 O (2 at 2.01 and 4 at 2.09 Å) [MoO₆ octahedron]", "O1": "2 Mo at 2.01 Å (180° apart) and 4 Ra at 2.96 Å", "O2": "2 Mo at 2.09 Å (180° apart) and 4 Ra at 2.90 Å"}, "shortest_distances_of_other_pairs_Å": {"Ra–Mo": 3.57}, "lowest_mixture_of_other_formulas": [{"formula": "Ra3Mo2O7", "space_group": "Ccce", "share_of_atoms": 0.686, "formation_energy_eV_per_atom": -2.591, "structure_is_by_analogy": true}, {"formula": "RaMoO4", "space_group": "I4_1/a", "share_of_atoms": 0.171, "formation_energy_eV_per_atom": -2.617, "structure_is_by_analogy": true}, {"formula": "Mo2O3", "space_group": "R-3c", "share_of_atoms": 0.143, "formation_energy_eV_per_atom": -1.926, "structure_is_by_analogy": true}], "energy_above_that_mixture_meV_per_atom": -16}, "structure": {"cell": {"a": 4.184, "c": 4.01}, "sites": [["Ra", "1a", 0, 0, 0], ["Mo", "1d", 0.5, 0.5, 0.5], ["O", "1c", 0.5, 0.5, 0], ["O", "2e", 0, 0.5, 0.5]], "relaxed_in": "r²SCAN+U (U = 2.7 eV on Mo)", "before_relaxation": {"source": "a guess, made by putting other elements into another crystal's structure, with its cell estimated from like compounds, by learned potentials and a fit to DFT's volumes", "space_group": "Pm-3m", "cell": {"a": 4.102}, "sites": [["Ra", "1a", 0, 0, 0], ["Mo", "1b", 0.5, 0.5, 0.5], ["O", "3c", 0, 0.5, 0.5]]}}, "notes_on_the_results": {"notes": ["The crystal's relaxation began in space group Pm-3m with 5 atoms in the primitive cell, and didn't keep that symmetry.", "Through its 12 O, Ra shares faces with 6 Ra and 8 Mo, and corners with 12 Ra. Through its 6 O, Mo shares faces with 8 Ra, and corners with 6 Mo (Mo–O–Mo 180°).", "The crystal lies 15 meV per atom above another structure of this formula, one built by analogy with a form of BaMoO₃, in space group I4/mmm. That structure has a formation energy of −2.531 eV per atom and 14.2 Å³ per atom, and is listed with 5 atoms in its primitive cell. On its own mesh of k-points, that structure's gap is 0.4 eV in r²SCAN+U (a full calculation may find another magnetic order, and a gap that differs by about 1 eV).", "Against the structure on which the magnetic orders were first compared, the lowest one's relaxation strains the crystal by up to 3.0%.", "Occupations of the d shells' natural orbitals, out of 1 for each spin, with U = 2.7 eV on Mo: Mo, majority 0.98, 0.70 × 2, 0.34, 0.33 and minority 0.31, 0.30, 0.21 × 3.", "The electrons with a U may settle in several states, and this is the lowest that a search found in this cell. The orbitals with a U have less symmetry than the starting structure, and the atoms were free to follow.", "The crystal comes out as a metal with its U, which suits insulators: a U favours moments, and an order of charges or orbitals that would open a gap can be missed."]}, "run_times": {"relaxation_and_ground_state": ["The learned potential PET-MAD, first guess at the structure, which DFT may not use (5 atoms): 9 s on 4 vCPUs (AMD EPYC).", "Our DFT code, r²SCAN+U single point, 55 runs: from 5 s (5 atoms, 500 k-points, light settings) to 4.3 min (10 atoms, 576 k-points, spin-polarised) on 4 vCPUs (Intel Xeon), summing to 40 min.", "Our DFT code, r²SCAN+U single point, 2 runs (20 atoms, 128 k-points, spin-polarised, light settings): 27 to 30 s each on 16 vCPUs (Intel Xeon).", "Our DFT code, r²SCAN+U search for the lowest filling of the orbitals, 6 runs (spin-polarised, light settings): from 12 s to 2.9 min (both of those: 10 atoms, 16 k-points) on 4 vCPUs (Intel Xeon), summing to 7.0 min.", "Our DFT code, r²SCAN+U relaxation, 2 runs (5 atoms, spin-polarised): 49 s (9×9×9 k-mesh, 5 steps) and 4.1 min (588 k-points, 11 steps) on 4 vCPUs (Intel Xeon).", "Our DFT code, r²SCAN+U relaxation, 8 runs (10 atoms, spin-polarised): from 33 s (300 k-points, 2 steps) to 20 min (300 k-points, 18 steps) on 16 vCPUs, summing to 38 min.", "Our DFT code, r²SCAN+U relaxation, with its SCF unconverged, 2 runs (10 atoms, spin-polarised): 84 s (294 k-points, 2 steps) and 2.2 min (300 k-points, 4 steps) on 16 vCPUs (Intel Xeon).", "Our DFT code, r²SCAN+U single point with band energies (10 atoms, 600 k-points, bands at 163 k-points, spin-polarised): 26 s on 16 vCPUs (Intel Xeon).", "Our DFT code, r²SCAN+U single point with density of states (10 atoms, 175 k-points, 1,400-point k-mesh for the density of states, spin-polarised): 12 s on 16 vCPUs (Intel Xeon).", "Our DFT code, r²SCAN+U+SOC single point with density of states (10 atoms, 175 k-points, 1,400-point k-mesh for the density of states): 1.8 min on 16 vCPUs (Intel Xeon).", "Together these used 15 vCPU-hours."]}}